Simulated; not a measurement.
{"formula": "Rb2ZnH4", "space_group": "Pnma", "property": "point defect", "of": {"defect": "K on Rb's site", "site": ["Rb", "4c", 0.0172, 0.25, 0.185]}, "method": {"name": "r²SCAN supercell at one k-point, searched from several starting structures in PBEsol, corrected for its size, and set against HSE06's band edges", "program": "VASP 6.6.1, with our DFT code for the band edges and the permittivity, and pydefect 0.10.1 for the correction"}, "notes": ["An electron that might trap itself beside it wasn't sought. This K has no valence electron left to give once the defect's charge is 0, so at +2 the further holes are on the host's atoms. Only the nearest neighbours are listed, so longer bonds may be left out.", "The remaining notes are on the crystal's structure and ground state.", "The gap in r²SCAN is typically 20 to 30% too narrow, by our tests."], "caution": "Some of these results are doubtful; see the notes after them.", "structure": {"cell": {"a": 8.142, "b": 5.997, "c": 10.55}, "sites": [["Rb", "4c", 0.0172, 0.25, 0.185], ["Rb", "4c", 0.3407, 0.25, 0.9045], ["Zn", "4c", 0.2578, 0.25, 0.5825], ["H", "4c", 0.1949, 0.25, 0.4337], ["H", "4c", 0.459, 0.25, 0.5937], ["H", "8d", 0.1835, 0.0261, 0.652]], "relaxed_in": "r²SCAN", "starting_structure": "a calculated one from the Materials Project"}, "values": {"stable_charges": null, "transition_levels": null, "formation_energy_with_fermi_level_at_valence_band_top_eV": null, "formation_energy_with_fermi_level_in_mid_gap_eV": null}, "ground_state": {"method": "r²SCAN", "program": "our DFT code", "energy_above_hull_meV_per_atom": 0, "magnetic_order": "none"}, "notes_on_the_results": {"notes": ["Charges from +2 to −2 were calculated, in a supercell of 56 atoms whose images lie 10.1 Å apart. There, at one mean-value k-point, away from Γ, VASP relaxed 19 defect structures with PBEsol, and then, with r²SCAN, the best at each charge that the defect held. A relaxation stops, often at its first step in the second functional, once it is predicted to gain under 4 meV more in the first or 8 meV in the second, and that gain is counted. One that runs out of steps may have up to 50 meV left. The size correction (after Kumagai and Oba) uses a static permittivity of 6.5 to 7.2 by axis. Of two sites it is on the one that is lowest at a charge of 0, by 0.06 eV in PBEsol. Its other charges were started only there, and on another site its levels may differ.", "The band edges are HSE06's, by our DFT code, 5.2 eV apart. Aligned by the mean electrostatic potential, HSE06's valence-band top lies 0.47 eV below r²SCAN's, and its conduction-band bottom 0.14 eV above r²SCAN's, whose gap is 4.58 eV with the supercell's settings. Unless it is said below, a deep level stays put while those edges move, so its depth changes by that edge's shift.", "The defect's levels aren't settled, since at a charge of +2 and +1 the whole cell rearranged. Started from the same rearrangement, the perfect supercell gains nothing that matters in PBEsol, so the rearrangement is the defect's own, and reaches too far for this cell.", "The study goes on without counting those runs of the defect, so none of the numbers below is settled. As the Fermi level rises through the gap, the defect's charge goes from +2 to 0. (+2/0) lies 1.33 eV above the valence-band top and 3.86 eV below the conduction-band bottom. It takes more than one electron at once (negative U), and there the charge +1 lies 0.51 eV higher with its hole self-trapped (and its self-interaction taken out).", "At a charge of 0, it has 9 H at 2.84 to 3.15 Å and 1 Zn at 3.46 Å, where Rb had 9 H at 2.89 to 3.16 Å and 1 Zn at 3.52 Å. At a charge of +2, it has 8 H at 2.68 to 3.07 Å and 1 Zn at 3.46 Å, where Rb had 9 H at 2.89 to 3.16 Å and 1 Zn at 3.52 Å (of which 1 H is now 3.44 Å away), and lies 0.3 Å off the site, and 5 H atoms have moved 1.1 to 1.5 Å off their sites, and two H have formed a bond of 0.77 Å.", "Formation energy, not settled: 0.30 eV with the Fermi level in mid-gap (−2.35 eV at the valence-band top and 0.30 eV at the conduction-band bottom), with chemical potentials, counted from the elements at 0 K, of −0.32 eV for K and 0.00 eV for Rb, in equilibrium with elemental Rb, solid KZn₁₃ from the Materials Project and solid RbZn₁₃ from the Materials Project. By these energies the crystal can't form from H₂ at 1000 K and 1 bar (−0.71 eV for H), so the growth that needs the least of that gas is taken, whether or not it is the best. Where the energy is below zero, the defect would form until it had moved the Fermi level.", "At a charge of +2, +1 and 0 at least one starting structure didn't settle, or rearranged the whole cell, and is left out.", "These further numbers aren't settled. States at a charge of +2 and +1 aren't counted, since the whole cell rearranged. If they are counted, then by r²SCAN's own states, at +2, +1 and 0, without the trapped one, (+2/0) lies 1.78 eV above the valence-band top, and the uncounted state at a charge of +1 misses being stable by 1.24 eV. The distortion that traps the hole costs 1.48 eV, so that its light would peak at 2.90 eV."], "on_the_method": {"known_error": "This sort of defect wasn't checked systematically, but donors' levels deeper than 0.1 eV were 0.4 eV from measured ones on average, and anion vacancies' 0.6 eV; formation energies were 0.5 eV off for Schottky and Frenkel pairs, nearly all in halides, and a like calculation of neutral oxygen vacancies was 0.8 eV off."}}, "run_times": {"this_property": ["Our DFT code, r²SCAN single point (28 atoms, 24 k-points): 13 s on 4 vCPUs (AMD EPYC).", "Our DFT code, HSE06 single point with band energies (28 atoms, 18 k-points, bands at 4 k-points): 2.6 min on 16 vCPUs (AMD EPYC).", "Our DFT code, r²SCAN single point with band energies (28 atoms, 54 k-points, bands at 4 k-points): 7 s on 16 vCPUs (AMD EPYC).", "Our DFT code, r²SCAN DFPT Γ-point phonons, permittivity and Born charges with their ground state (28 atoms, 24 k-points, further k-points of its own for the field's response): 58 s on 16 vCPUs (AMD EPYC).", "pydefect, finite-size charge corrections, 25 runs: 2 to 5 s each on 4 vCPUs, summing to 60 s.", "Its runs, timed or not, include those on the perfect crystal, and any on an element, but not those behind its hull of competing phases."]}}